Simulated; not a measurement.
{"fragment": "CH3CH2CH", "formula": "C3H6", "face": "C54-TiSi₂(131)", "about": "Part of a network of reactions for the thermal atomic layer deposition of TiSi2 on itself. The slab was cut from the crystal at rev-vdW-DF2's lattice (a = 4.805, b = 8.267, c = 8.541 Å), and is 7.5 Å thick, with its lowest 50% of atoms held and Si and Ti outermost. In rev-vdW-DF2 its surface energy is 10% above that of the lowest face that was tried, (111), at chemical potentials midway between those of the film's equilibria with its two neighbouring solids. In rev-vdW-DF2's tests of this slab with Cl, CO and an adatom, a finer k-mesh than the energies' moved an energy of adsorption by up to 0.01 eV (0.8%), a wider cell (where the site was the same) by 0.008 eV (0.5%), and more held layers by 0.01 eV (0.7%), where the percentages are of those energies' mean size. By rev-vdW-DF2's static energies this ending would take up more Si even at the film's Si-poor limit, so a lone fragment here binds to a face that would probably be partly covered. The film is taken to be this form of the crystal, though it may grow in another, or be amorphous.", "method": "Plane-wave PAW DFT. rev-vdW-DF2 made the structures and vibrations, from starts that learned potentials proposed, and r²SCAN+rVV10, optB88-vdW and RPBE are single points on those structures. optB88-vdW is close kin to rev-vdW-DF2, so their agreement shows little, and RPBE has no dispersion, so it binds large fragments too weakly. A star marks what is adsorbed. Each fragment is alone in its cell on a clean face, where a film that grows is crowded and rough. Energies are electronic, with no zero-point energy unless they say so. The slab is Ti24Si48, with its lowest 36 atoms held, in a cell of 1.11 nm² by 25 Å, with a dipole correction. Its k-mesh is 2×2 shifted for structures and 3×3 shifted for energies, which are extrapolated from a Gaussian smearing of 0.2 eV. Each energy had a search for lower electronic states. rev-vdW-DF2's also tested for a magnet, and the other methods have spin only where it found one. Free molecules and solids were relaxed in rev-vdW-DF2 too, in cells and meshes of their own, and each method has one cutoff for them and the slab. Atoms count as bonded within 1.22 times the sum of their covalent radii plus 0.1 Å, and hollows of different stacking aren't told apart. Wavenumbers are with the slab held still, so by the reduced mass the stretch of a bond to one of its atoms is too low, by up to about half where that atom is much the lighter.", "search": "The learned potential PET-MAD relaxed 112 starts, which were made by docking it at random sites. It then tried 64 changes to the lowest. Another learned potential relaxed 144 more starts. DFT relaxed 5 of the proposed structures.", "known_errors": ["Against 9 binding energies of H, O and small molecules on Ru, Rh and Ir, derived from measurements, the mean absolute error was 0.33 eV (29% of the mean size) in rev-vdW-DF2, 0.49 (43%) in r²SCAN+rVV10, 0.33 (29%) in optB88-vdW and 0.29 (25%) in RPBE. In rev-vdW-DF2, all of them were too strong. RPBE's error is mostly that of NH₃ and two alkanes, which it binds too weakly or not at all. In rev-vdW-DF2, 7 differences between them of over 0.2 eV (0.61 on average) were 25% off, and 100% had the right sign. So rev-vdW-DF2 missed our pass mark (0.2 eV and 25%, with differences under 50% off and 85% right in sign). Trends between faces are barely tested. No measured case had a halogen, a precursor or a large ligand, or was on Mo or a compound.", "A random 75 early fragments were searched again, about three times as hard and from another seed. In rev-vdW-DF2 that found a state over 0.1 eV lower (3% of a mean formation energy) in 6 of them, by at most 0.8 eV. The larger ones among them had had about 50 to 65 starts on PET-MAD, where later ones have 112."], "formation_energy_eV": {"reaction": "3 CH4(g) → CH3CH2CH* + 3 H2(g)", "rev-vdW-DF2": 1.27, "r²SCAN+rVV10": 1.46, "optB88-vdW": 1.28, "RPBE": 2.42, "range": "1.15 eV, 72% of their mean size (0.19 eV without RPBE)", "signs": "agree"}, "in_rev-vdW-DF2": {"bonded": "C to 1 Si and 2 Ti; H to 1 Ti (×2); C to 1 Ti", "bonds_to_the_slab_Å": {"C1–Si(s)": [1.88], "C1–Ti(s)": [2.23, 2.26], "H2–Ti(s)": [2.12], "C3–Ti(s)": [2.48], "H5–Ti(s)": [2.01]}, "own_bonds_Å": {"C1–H2": 1.12, "C1–C3": 1.52, "C3–H4": 1.1, "C3–H5": 1.15, "C3–C6": 1.53, "C6–H7": 1.1, "C6–H8": 1.1, "C6–H9": 1.1}, "bader_charge_e": -1.15, "bader_charges_e": {"C1": -1.16, "H2": 0.0, "C3": 0.01, "H4": 0.03, "H5": -0.08, "C6": 0.02, "H7": 0.01, "H8": 0.01, "H9": -0.0}, "work_function_eV": {"clean": 4.38, "with_it": 3.92}, "d_band_centre_of_the_bonded_atoms_when_clean_eV": 1.09, "largest_move_of_a_slab_atom_Å": 0.17, "wavenumbers_cm-1": "66 86 183 230 270 318 414 604 644 748 903 1023 1039 1065 1179 1231 1282 1364 1433 1439 1553 2414 2718 2918 2935 2998 3020", "poses_and_their_eV_above_it_on_the_structures_mesh": [["C to 1 Si and 2 Ti; H to 1 Ti (×2); C to 1 Ti", 0.0], ["C to 2 Si and 1 Ti; H to 1 Ti", 0.27], ["C to 1 Si and 1 Ti; C to 1 Ti; H to 1 Ti", 0.3]], "structure_Å": "C1 0.00 0.00 1.13; H2 -0.12 -1.05 1.50; C3 -0.41 0.98 2.21; H4 0.45 1.31 2.82; H5 -0.73 2.00 1.79; C6 -1.55 0.46 3.10; H7 -1.86 1.22 3.83; H8 -1.22 -0.44 3.65; H9 -2.43 0.18 2.50; Ti(s) -0.36 -1.40 -0.57; Ti(s) -1.27 1.44 -0.06; Si(s) 1.42 0.43 -0.02"}, "run_times": ["a search for a fragment's poses with the learned potential PET-MAD (81 atoms): 464 s on 16 vCPUs (AMD EPYC).", "relaxations with a learned potential, and not DFT (81 atoms): 30 s on one shared H100.", "rev-vdW-DF2 relaxation of a slab, 6 runs (72 to 81 atoms): 31 to 176 s each on 16 vCPUs (AMD EPYC, Intel Xeon).", "rev-vdW-DF2 single point on a slab, with a search for lower electronic states, 3 runs (72 to 81 atoms): 14 to 344 s each on 16 vCPUs (AMD EPYC).", "r²SCAN+rVV10 single point on a slab, with a search for lower electronic states, 2 runs (72 to 81 atoms): 74 to 104 s each on 16 vCPUs (AMD EPYC).", "optB88-vdW single point on a slab, with a search for lower electronic states, 2 runs (72 to 81 atoms): 31 to 48 s each on 16 vCPUs (AMD EPYC).", "RPBE single point on a slab, with a search for lower electronic states, 2 runs (72 to 81 atoms): 40 to 57 s each on 16 vCPUs (Intel Xeon).", "rev-vdW-DF2 force constants of an adsorbate by finite differences in the DFT code, 2 runs (81 atoms): 253 to 434 s each on 16 vCPUs (AMD EPYC)."]}